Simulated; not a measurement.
{"kind": "a ferroelectric domain wall in a random alloy", "material": "Al₀.₁₆₇Ga₀.₈₃₃N", "phase": "wurtzite (P6₃mc), whose non-polar parent has flat hexagonal layers. That phase is assumed, and needn't be the stable one, nor switch in practice", "condition": "on its own relaxed lattice", "wall": "180° wall on (21-30), an IDB* with a kink every 2½ cells, whose step moves those kinks", "method": "Plane-wave PAW DFT at 0 K, with no applied field and no zero-point energy, in the DFT code, whose builds are named with the runs below. The main method is r²SCAN+rVV10, on whose forces the structures were relaxed. The periodic cell has 216 sites and two walls, and is 28 Å long. It holds one random arrangement (number 1), with the guests spread evenly over the planes, and its lattice is the single domain's, relaxed in the host's shape. The wall's energy is the mean of four walls, from two cells in which the domains have changed places, so that the alloy's local preference for either domain cancels. One wall was then put at four places, 1.0 Å apart, which climbing elastic bands join. The learned potential PET-MAD proposed starts and steps. It relaxed 6 shaken copies of each single domain, 11 of each place of the wall and several starting paths for each band, and DFT tried the lowest. A copy of a single domain in which a row had reversed wasn't counted, though in a rich alloy one can be lower. The values in r²SCAN, PBEsol, LDA and HSE06 are single points on the main method's structures, stretched as each one's lattice of the pure host is, which tend to agree better than separate relaxations would. In a rich alloy the pure host's stretch leaves the other methods under stress. The DFT code's energies are on a shifted 2×2×1 k-mesh, at a cutoff of 540 eV (510 in HSE06). Its search for lower electronic states was on for each of those points, which were closed shells, without spin. Each step reverses only two columns, so its barrier goes by the few cations in those, and no mean is given.", "numerical_checks": "One arrangement in a small cell is only a sample. Along one series of AlScN the wall's energy strayed from a smooth trend by up to about 20%. Barriers hold only for the cell that is named, since in AlN eight lone defects' effects on one changed by 100% of their mean size, on average, in a cell of twice the area.", "series": ["The 180° wall on (21-30), an IDB* with a kink every 2½ cells, whose step moves those kinks, in AlN alloyed with Ga, in arrangement 1, changing the share of its Al that is replaced", "The 180° wall on (21-30), an IDB* with a kink every 2½ cells, whose step moves those kinks, in AlN with about 83% of its Al replaced, in arrangement 1, changing the guests"], "lab_check": "No measured barrier or binding energy was found, nor any directly measured wall energy, so those are unchecked. The main method met five of six marks on walls' structure and gap, which were set beforehand. At GaN's (10-10) wall one domain's Ga layers lie 7.5 pm along c from the other's N layers, against a measured 8 ± 1 (7% less), and the wall expands by 4.7 pm, against 0 ± 4, which is the miss (1.7% of the planes' spacing; Labat et al., doi:10.1021/acsnano.5b03857). That plane is lower than (11-20), as is seen. The gap there is unchanged within 0.4%, where luminescence suggests a fall of 0.55% (arXiv:1607.04036). That met its mark only barely, so small changes of a gap shouldn't be trusted. In GaN with 31% Sc, the steps between facing columns are 2% larger for the metals, and 15% smaller for N, than those imaged in a film that its authors modelled at that share (arXiv:2312.08645).", "wall_energy_mJ_per_m2": {"r²SCAN+rVV10": 388, "r²SCAN": 369, "PBEsol": 364, "LDA": 389, "HSE06": 363}, "agreement": "The methods agree on the sign of the wall's energy, and span 7% of the largest value.", "frame": "The wall lies in the xy plane, with the domain A above it and B below, and a step moves it upwards, so that B grows. From the non-polar parent, A's cations are shifted against its anions towards +x, and B's towards −x, and at a 90° wall both towards +z as well. A row is a line of atoms along x.", "steps": [{"band": 1, "cations_in_the_rows_that_reverse": {"Ga": 4}, "barrier_upwards_and_downwards_eV": {"r²SCAN+rVV10": [1.079, 1.065], "r²SCAN": [1.079, 1.066], "PBEsol": [1.027, 1.015], "LDA": [1.068, 1.056], "HSE06": [1.082, 1.07]}}, {"band": 2, "cations_in_the_rows_that_reverse": {"Ga": 4}, "barrier_upwards_and_downwards_eV": {"r²SCAN+rVV10": [1.102, 1.119], "r²SCAN": [1.104, 1.12], "PBEsol": [1.053, 1.068], "LDA": [1.097, 1.107], "HSE06": [1.11, 1.123]}}, {"band": 3, "cations_in_the_rows_that_reverse": {"Al": 1, "Ga": 3}, "barrier_upwards_and_downwards_eV": {"r²SCAN+rVV10": [1.228, 1.248], "r²SCAN": [1.229, 1.25], "PBEsol": [1.144, 1.162], "LDA": [1.185, 1.203], "HSE06": [1.228, 1.249]}}], "in_r²SCAN+rVV10": {"lattice_Å": {"a": 3.164, "c": 5.145}, "shift_between_the_domains_as_a_share_of_the_pure_host's": 1.074, "wall's_area_in_the_cell_Å2": 86.1, "pure_host's_wall_energy_mJ_per_m2": 292, "bonds_and_charges": {"about": "An ion's neighbours are the counter-ions within 1.27 times the mean of its three shortest bonds.", "in_a_single_domain": {"Al": {"ions_by_number_of_neighbours": {"4": 18}, "shortest_mean_longest_bond_Å": [1.885, 1.893, 1.909], "least_and_most_Bader_charge": [2.5, 2.5]}, "N": {"least_and_most_Bader_charge": [-2.28, -1.67]}, "Ga": {"ions_by_number_of_neighbours": {"4": 90}, "shortest_mean_longest_bond_Å": [1.934, 1.943, 1.963], "least_and_most_Bader_charge": [1.66, 1.67]}}, "within_2.9_Å_of_the_walls": {"Al": {"ions_by_number_of_neighbours": {"4": 7}, "shortest_mean_longest_bond_Å": [1.856, 1.886, 1.913], "least_and_most_Bader_charge": [2.5, 2.5]}, "N": {"least_and_most_Bader_charge": [-2.08, -1.67]}, "Ga": {"ions_by_number_of_neighbours": {"4": 41}, "shortest_mean_longest_bond_Å": [1.899, 1.937, 1.987], "least_and_most_Bader_charge": [1.66, 1.69]}}}}, "gap_on_the_k-mesh,_which_misses_Γ,_in_a_single_domain_and_with_the_walls_eV": {"r²SCAN+rVV10": [3.66, 3.68], "HSE06": [4.53, 4.56]}, "structure_in_r²SCAN+rVV10": {"about": "The atoms within 2.9 Å of the plane where the domains were joined, in Å.", "cell": [[10.291, 0.0, 0.0], [0.0, 8.37, 0.0], [-0.002, 2.985, 28.066]], "atoms": ["Ga -0.460 2.397 -2.782", "N 2.761 2.441 -2.785", "Ga 4.706 2.392 -2.808", "N 7.877 2.350 -2.808", "Al 2.128 4.183 -2.435", "N 0.237 4.179 -2.444", "Ga 7.272 4.167 -2.449", "N 5.338 4.185 -2.456", "Ga -0.460 7.785 -1.732", "N 2.767 7.779 -1.754", "Ga 4.703 7.783 -1.759", "N 7.891 7.817 -1.758", "Ga 2.148 1.198 -1.452", "N 0.172 1.195 -1.432", "Al 7.281 1.189 -1.452", "N 5.371 1.187 -1.467", "Ga -0.405 4.819 -0.739", "N 2.725 4.786 -0.763", "Ga 4.711 4.816 -0.753", "N 7.911 4.793 -0.751", "Ga 2.143 6.566 -0.392", "N 0.159 6.599 -0.347", "Ga 7.299 6.564 -0.415", "N 5.323 6.578 -0.400", "Ga 0.253 1.799 0.409", "N 2.225 1.789 0.393", "Ga 5.409 1.804 0.377", "N 7.395 1.771 0.343", "Ga 2.823 3.557 0.750", "N -0.342 3.571 0.750", "Ga 7.974 3.547 0.738", "N 4.799 3.571 0.728", "Al 0.275 7.184 1.440", "N 2.185 7.183 1.455", "Ga 5.404 7.183 1.440", "N 7.376 7.175 1.425", "Ga 2.848 0.592 1.755", "N -0.342 0.553 1.754", "Ga 8.007 0.585 1.739", "N 4.786 0.600 1.745", "Ga 0.291 4.195 2.451", "N 2.236 4.159 2.492", "Ga 5.417 4.181 2.443", "N 7.358 4.182 2.451", "Ga 2.846 5.977 2.796", "N -0.335 6.002 2.759", "Ga 8.010 5.980 2.783", "N 4.785 5.975 2.794"]}, "run_times": ["r²SCAN+rVV10 relaxation of the unit cell, with starts or steps proposed by the learned potential PET-MAD, and its Berry phases (4 atoms): 26 s on 8 vCPUs (AMD EPYC).", "r²SCAN+rVV10 relaxations and elastic bands of a clean wall in the DFT code, with starts or steps proposed by the learned potential PET-MAD (108 atoms): 710 s on 8 vCPUs (AMD EPYC).", "r²SCAN+rVV10 single points, with a search for lower electronic states (108 atoms): 142 s on 8 vCPUs (AMD EPYC).", "r²SCAN+rVV10 relaxations of the alloy's two single domains, in the DFT code, with starts or steps proposed by the learned potential PET-MAD (216 atoms): 422 s on 8 vCPUs (AMD EPYC).", "r²SCAN+rVV10 relaxations of the alloy with the wall at one place, in the DFT code, with starts or steps proposed by the learned potential PET-MAD, 5 runs (216 atoms): 307 to 331 s each on 8 vCPUs (AMD EPYC).", "r²SCAN+rVV10 elastic bands of one step of the wall, in the DFT code, with starts or steps proposed by the learned potential PET-MAD, 3 runs (216 atoms): 1,279 to 1,551 s each on 8 vCPUs (AMD EPYC).", "r²SCAN+rVV10 single points, with a search for lower electronic states (216 atoms): 578 s on 16 vCPUs (AMD EPYC).", "r²SCAN relaxation of the unit cell, with starts or steps proposed by the learned potential PET-MAD, and its Berry phases (4 atoms): 22 s on 8 vCPUs (AMD EPYC).", "r²SCAN single points, with a search for lower electronic states (216 atoms): 421 s on 16 vCPUs (AMD EPYC).", "PBEsol relaxation of the unit cell, with starts or steps proposed by the learned potential PET-MAD, and its Berry phases (4 atoms): 20 s on 8 vCPUs (AMD EPYC).", "PBEsol single points, with a search for lower electronic states (216 atoms): 305 s on 16 vCPUs (AMD EPYC).", "LDA relaxation of the unit cell, with starts or steps proposed by the learned potential PET-MAD, and its Berry phases (4 atoms): 17 s on 8 vCPUs (AMD EPYC).", "LDA single points, with a search for lower electronic states (216 atoms): 351 s on 16 vCPUs (AMD EPYC).", "HSE06 relaxation of the unit cell, with starts or steps proposed by the learned potential PET-MAD (4 atoms): 19 s on 8 vCPUs (AMD EPYC).", "HSE06 single points, with a search for lower electronic states (216 atoms): 207 s on one H200."]}